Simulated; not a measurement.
{"formula": "Ca4PdAu", "space_group": "C2/c", "property": "Mössbauer parameters", "of": {"nucleus": "197Au"}, "method": {"name": "r²SCAN", "program": "dft", "known_error": "Those of linear gold(I) were 11 to 38% too small, and those of square-planar gold(III) up to 1.9 mm/s off, most of all where the measured one is near zero."}, "notes": ["Spin–orbit coupling is left out, which can move the gradients at and beside Au. In our tests it moved some heavy elements' by next to nothing, and Bi's in Bi₂Se₃ by over half.", "The line was fitted to shifts from −1.47 to +2.45 mm/s, so one outside that range may be further off."], "values": {"sites": {"Au": {"isomer_shift_mm_per_s": null, "quadrupole_splitting_mm_per_s": 0.9, "Vzz_1e21_V_per_m2": 8.41, "asymmetry": 0.18, "Vzz_axis": "at 31° to its shortest bond (to Ca)"}}}, "structure": {"cell": {"a": 9.405, "b": 13.646, "c": 6.676, "beta": 124.65}, "sites": [["Ca", "8f", 0.1254, 0.1785, 0.0954], ["Ca", "8f", 0.2001, 0.4417, 0.2645], ["Pd", "4e", 0, 0.0035, 0.25], ["Au", "4e", 0, 0.6349, 0.25]], "relaxed_in": "r²SCAN", "starting_structure": "a calculated one from the Alexandria database"}, "ground_state": {"method": "r²SCAN", "program": "dft", "energy_above_hull_meV_per_atom": 18, "magnetic_order": "none"}, "notes_on_the_results": {"notes": ["The parameters are for atoms at rest. Velocities are for the γ ray of 77.3 keV. The splitting has the sign of eQVzz, for the ground level's tabulated quadrupole moment Q of +547 mb (Stone, IAEA, INDC(NDS)-0833, 2021).", "At Au the isomer shift comes out as +7.02 mm/s.", "By Löwdin's projections in the DFT code, Au's d orbitals hold 9.68 electrons, and dxy + dx²−y² − (dxz + dyz)/2 − dz² is +0.01, with z along the axis of Vzz. These counts move charge from anions to cations, so they compare only between sites with like neighbours, and to about 0.03 electron. A positive imbalance makes Vzz more positive, but uneven p orbitals, which aren't counted, often outweigh it.", "The isomer shift is against a source in Pt, from the density at the nucleus by a straight line that is fitted to the measured shifts of 12 sites. It misses those by nearly a fifth of their range, so the shift isn't given as a value."]}, "run_times": {"this_property": ["r²SCAN single point with electric field gradients (12 atoms, 540 k-points): 2.0 min on 4 vCPUs (Intel Xeon).", "r²SCAN single point with electric field gradients on a coarser k-mesh as a check (12 atoms, 288 k-points): 2.4 min on 4 vCPUs (Intel Xeon).", "r²SCAN single point (12 atoms, 288 k-points): 27 s on 16 vCPUs (AMD EPYC).", "Together these used 25 vCPU-minutes."]}}